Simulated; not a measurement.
{"formula": "Ba2Pd6PtSi", "space_group": "C2/m", "property": "band gap", "method": {"name": "HSE06, without phonons or spin–orbit coupling", "program": "dft", "known_error": "In our tests HSE06 closed several narrow gaps, of up to 0.3 eV, and an optical one of 0.75 eV. A zero can also be false where the real crystal has a lower symmetry."}, "values": {"band_gap_eV": 0.0, "band_gap_with_spin_orbit_eV": null}, "structure": {"cell": {"a": 11.801, "b": 5.554, "c": 8.4, "beta": 128.99}, "sites": [["Ba", "4i", 0.2715, 0, 0.8199], ["Pd", "4i", 0.2544, 0, 0.3898], ["Pd", "8j", 0.0178, 0.2488, 0.2896], ["Pt", "2a", 0, 0, 0], ["Si", "2d", 0, 0.5, 0.5]], "relaxed_in": "r²SCAN", "starting_structure": "a calculated one from the Alexandria database"}, "ground_state": {"method": "r²SCAN", "program": "dft", "energy_above_hull_meV_per_atom": 73, "band_gap_eV": 0.0, "band_gap_with_spin_orbit_eV": 0.0, "magnetic_order": "none"}, "notes_on_the_results": {"notes": ["HSE06 with spin–orbit coupling wasn't run, since so plain a metal would have no gap with it either."]}, "run_times": {"this_property": ["HSE06 single point with band energies (10 atoms, 75 k-points, bands at 9 k-points): 27 s on 16 vCPUs (Intel Xeon)."]}}